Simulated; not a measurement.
{"material": "Hg₀.₂₅Zn₀.₇₅Te/GaSb on GaSb(110)", "family": "junctions between semiconductors of different families", "design": {"substrate": "GaSb", "face": "110", "first": "Hg0.25Zn0.75Te", "second": "GaSb"}, "junction": "Hg₀.₂₅Zn₀.₇₅Te/GaSb on GaSb(110)", "substrate": "GaSb", "face": "110", "method": "VASP. Each layer is strained to the substrate's lattice and relaxed in r²SCAN+rVV10. Its band edges are HSE06's, plus the shift that spin–orbit coupling gives the valence edge in r²SCAN. A superlattice of the two, relaxed in r²SCAN, lines them up. An alloy's conduction edge is the centre of its lowest unfolded valley. Its valence edge comes from the centre of its cell's three top levels, split again by the standard three-band formula, with its parents' calculated splitting under this strain and the cell's own strength of spin–orbit coupling.", "check_against_measurements": {"summary": "Against 14 measured junctions between families, the barrier for holes missed by 0.38 eV on average and by up to 0.75. Ten have germanium or its tin alloy as one side, six of them from one laboratory, and all ten steps came out too large in size. Only two join a III–V to a II–VI, and both came out about 0.2 eV too small. The other two, with silicon and copper chloride, came out 0.6 eV too small, and silicon-rich layers were left out of these rules after that was seen. Ten were measured on (001), where the offset depends on the interface's make-up, and all were calculated on (110). Barriers for electrons missed by 0.34 on average, their changes were no better than predicting none, and the gaps weren't scored.", "properties": {"barrier for holes": {"bar": "missed, with values 0.38 eV off on average against a bar of 0.34, though its error in a change is 0.17 where predicting no change has 0.49", "least_change_taken_as_resolved": "0.65 eV"}}, "failed": {"barrier for electrons": "an error in a change of 0.34 eV, against a bar of 0.17 and 0.33 for predicting no change"}}, "limits": "The atoms are at rest and the interfaces abrupt. Each layer is taken as coherent and uniform, whether or not it could be grown so. This method's gaps are mostly too small, by up to about 0.3 eV in cubic III–V compounds, 0.5 in cubic II–VI ones and 0.9 in ZnO, so it can close a narrow gap that is really open. Real interfaces between families mix and dope each other, which is left out. Against the centre of the top levels in cells of 256 atoms, in r²SCAN without spin–orbit coupling, an alloy's valence edge was mostly within 0.04 eV, but up to 0.12 too low in alloys of very unlike anions, whose highest, partly localised level lay up to 0.18 above it. The small cell also mixes the valleys, so the conduction edge can lie 0.3 eV above the cell's lowest level, and is then uncertain by about 0.1.", "definition": "A barrier is the step in energy that a carrier meets in passing from the first layer into the second, as the mean of the superlattice's two interfaces. For electrons it is the second layer's conduction edge less the first's, and for holes the first layer's valence edge less the second's.", "barriers_eV": {"HSE06": {"electrons": -0.176, "holes": -0.541}, "HSE06 with spin–orbit coupling": {"electrons": -0.176, "holes": -0.519}}, "alignment_as_calculated": "of type I, with both carriers in the second layer, though its smaller barrier is near enough to zero for the method's error to change the type", "first_layer": {"material": "Hg0.25Zn0.75Te", "cell": "one special quasirandom structure of 32 atoms", "unstrained_a_by_Vegards_law_A": 6.2, "mean_strain_in_plane_percent": -1.47, "strain_along_growth_axis_percent": 1.07, "mean_tensile_stress_in_plane_GPa": -1.3, "mean_bond_lengths_A": {"Hg–Te": 2.79, "Zn–Te": 2.631}, "band_gap_eV": {"HSE06": 1.532, "HSE06 with spin–orbit coupling": 1.288}, "HSE06_valleys_above_conduction_edge_eV": {"Γ": [0.0], "L": [0.73, 0.74, 0.49, 0.51], "X": [1.18, 1.16, 0.97], "Δ": [1.18, 1.16, 1.0]}, "splitting_of_top_two_valence_bands_from_its_parents_under_this_strain_eV": 0.099, "small_cells_own_highest_level_above_the_valence_edge_eV": 0.01, "structure_before_relaxing": {"cell_A": [[8.639, 0.0, 0.0], [0.0, 12.218, 0.0], [0.0, 0.0, 8.846]], "symbols": ["Hg", "Te", "Hg", "Te", "Zn", "Te", "Zn", "Te", "Zn", "Te", "Hg", "Te", "Zn", "Te", "Zn", "Te", "Zn", "Te", "Hg", "Te", "Zn", "Te", "Zn", "Te", "Zn", "Te", "Zn", "Te", "Zn", "Te", "Zn", "Te"], "positions_A": [[0.0, 0.0, 1.106], [0.0, 1.527, 3.317], [2.16, 3.054, 3.317], [2.16, 4.582, 1.106], [0.0, 0.0, 5.529], [0.0, 1.527, 7.74], [2.16, 3.054, 7.74], [2.16, 4.582, 5.529], [0.0, 6.109, 1.106], [0.0, 7.636, 3.317], [2.16, 9.164, 3.317], [2.16, 10.691, 1.106], [0.0, 6.109, 5.529], [0.0, 7.636, 7.74], [2.16, 9.164, 7.74], [2.16, 10.691, 5.529], [4.32, 0.0, 1.106], [4.32, 1.527, 3.317], [6.48, 3.054, 3.317], [6.48, 4.582, 1.106], [4.32, 0.0, 5.529], [4.32, 1.527, 7.74], [6.48, 3.054, 7.74], [6.48, 4.582, 5.529], [4.32, 6.109, 1.106], [4.32, 7.636, 3.317], [6.48, 9.164, 3.317], [6.48, 10.691, 1.106], [4.32, 6.109, 5.529], [4.32, 7.636, 7.74], [6.48, 9.164, 7.74], [6.48, 10.691, 5.529]]}, "structure_after_relaxing": {"cell_A": [[8.639, 0.0, 0.0], [0.0, 12.218, 0.0], [0.0, 0.0, 8.862]], "symbols": ["Hg", "Te", "Hg", "Te", "Zn", "Te", "Zn", "Te", "Zn", "Te", "Hg", "Te", "Zn", "Te", "Zn", "Te", "Zn", "Te", "Hg", "Te", "Zn", "Te", "Zn", "Te", "Zn", "Te", "Zn", "Te", "Zn", "Te", "Zn", "Te"], "positions_A": [[-0.034, 0.004, 1.032], [0.001, 1.416, 3.43], [2.193, 3.13, 3.334], [2.161, 4.665, 0.999], [-0.029, -0.032, 5.596], [-0.003, 1.634, 7.634], [2.19, 3.092, 7.739], [2.17, 4.694, 5.647], [-0.016, 6.15, 1.056], [-0.096, 7.524, 3.323], [2.171, 9.159, 3.358], [2.257, 10.65, 0.995], [-0.018, 6.156, 5.589], [-0.003, 7.672, 7.755], [2.168, 9.143, 7.738], [2.159, 10.739, 5.666], [4.348, -0.012, 1.046], [4.315, 1.313, 3.317], [6.443, 3.12, 3.336], [6.479, 4.633, 0.99], [4.346, -0.02, 5.592], [4.335, 1.533, 7.751], [6.459, 3.079, 7.742], [6.467, 4.662, 5.66], [4.336, 6.148, 1.052], [4.42, 7.501, 3.327], [6.471, 9.139, 3.35], [6.379, 10.552, 1.109], [4.334, 6.159, 5.586], [4.321, 7.652, 7.742], [6.471, 9.158, 7.743], [6.478, 10.639, 5.555]]}}, "second_layer": {"material": "GaSb", "cell": "four atoms", "unstrained_a_by_Vegards_law_A": 6.109, "mean_strain_in_plane_percent": 0.0, "strain_along_growth_axis_percent": 0.0, "mean_tensile_stress_in_plane_GPa": -0.1, "mean_bond_lengths_A": {"Ga–Sb": 2.645}, "band_gap_eV": {"HSE06": 0.815, "HSE06 with spin–orbit coupling": 0.593}, "HSE06_valleys_above_conduction_edge_eV": {"Γ": [-0.0], "L": [0.19, 0.19, 0.19, 0.19], "Δ": [0.55, 0.55, 0.55], "X": [0.6, 0.6, 0.6]}, "r2SCAN_splitting_of_top_two_valence_bands_eV": 0.0, "structure_before_relaxing": {"cell_A": [[4.32, 0.0, 0.0], [0.0, 6.109, 0.0], [0.0, 0.0, 4.32]], "symbols": ["Ga", "Sb", "Ga", "Sb"], "positions_A": [[0.0, 0.0, 1.08], [0.0, 1.527, 3.24], [2.16, 3.054, 3.24], [2.16, 4.582, 1.08]]}, "structure_after_relaxing": {"cell_A": [[4.32, 0.0, 0.0], [0.0, 6.109, 0.0], [0.0, 0.0, 4.32]], "symbols": ["Ga", "Sb", "Ga", "Sb"], "positions_A": [[0.0, 0.0, 1.08], [0.0, 1.527, 3.24], [2.16, 3.054, 3.24], [2.16, 4.582, 1.08]]}}, "superlattice_before_relaxing": {"cell_A": [[8.639, 0.0, 0.0], [0.0, 12.218, 0.0], [0.0, 0.0, 35.002]], "symbols": ["Hg", "Te", "Hg", "Te", "Zn", "Te", "Zn", "Te", "Zn", "Te", "Hg", "Te", "Zn", "Te", "Zn", "Te", "Zn", "Te", "Hg", "Te", "Zn", "Te", "Zn", "Te", "Zn", "Te", "Zn", "Te", "Zn", "Te", "Zn", "Te", "Hg", "Te", "Hg", "Te", "Zn", "Te", "Zn", "Te", "Zn", "Te", "Hg", "Te", "Zn", "Te", "Zn", "Te", "Zn", "Te", "Hg", "Te", "Zn", "Te", "Zn", "Te", "Zn", "Te", "Zn", "Te", "Zn", "Te", "Zn", "Te", "Ga", "Sb", "Ga", "Sb", "Ga", "Sb", "Ga", "Sb", "Ga", "Sb", "Ga", "Sb", "Ga", "Sb", "Ga", "Sb", "Ga", "Sb", "Ga", "Sb", "Ga", "Sb", "Ga", "Sb", "Ga", "Sb", "Ga", "Sb", "Ga", "Sb", "Ga", "Sb", "Ga", "Sb", "Ga", "Sb", "Ga", "Sb", "Ga", "Sb", "Ga", "Sb", "Ga", "Sb", "Ga", "Sb", "Ga", "Sb", "Ga", "Sb", "Ga", "Sb", "Ga", "Sb", "Ga", "Sb", "Ga", "Sb", "Ga", "Sb", "Ga", "Sb", "Ga", "Sb"], "positions_A": [[8.605, 0.004, 1.032], [0.001, 1.416, 3.43], [2.193, 3.13, 3.334], [2.161, 4.665, 0.999], [8.611, 12.186, 5.596], [8.636, 1.634, 7.634], [2.19, 3.092, 7.739], [2.17, 4.694, 5.647], [8.623, 6.15, 1.056], [8.544, 7.524, 3.323], [2.171, 9.159, 3.358], [2.257, 10.65, 0.995], [8.622, 6.156, 5.589], [8.636, 7.672, 7.755], [2.168, 9.143, 7.738], [2.159, 10.739, 5.666], [4.348, 12.206, 1.046], [4.315, 1.313, 3.317], [6.443, 3.12, 3.336], [6.479, 4.633, 0.99], [4.346, 12.198, 5.592], [4.335, 1.533, 7.751], [6.459, 3.079, 7.742], [6.467, 4.662, 5.66], [4.336, 6.148, 1.052], [4.42, 7.501, 3.327], [6.471, 9.139, 3.35], [6.379, 10.552, 1.109], [4.334, 6.159, 5.586], [4.321, 7.652, 7.742], [6.471, 9.158, 7.743], [6.478, 10.639, 5.555], [8.605, 0.004, 9.894], [0.001, 1.416, 12.292], [2.193, 3.13, 12.196], [2.161, 4.665, 9.861], [8.611, 12.186, 14.458], [8.636, 1.634, 16.495], [2.19, 3.092, 16.601], [2.17, 4.694, 14.508], [8.623, 6.15, 9.918], [8.544, 7.524, 12.185], [2.171, 9.159, 12.219], [2.257, 10.65, 9.857], [8.622, 6.156, 14.45], [8.636, 7.672, 16.617], [2.168, 9.143, 16.599], [2.159, 10.739, 14.527], [4.348, 12.206, 9.908], [4.315, 1.313, 12.179], [6.443, 3.12, 12.198], [6.479, 4.633, 9.852], [4.346, 12.198, 14.454], [4.335, 1.533, 16.613], [6.459, 3.079, 16.604], [6.467, 4.662, 14.521], [4.336, 6.148, 9.914], [4.42, 7.501, 12.189], [6.471, 9.139, 12.211], [6.379, 10.552, 9.97], [4.334, 6.159, 14.448], [4.321, 7.652, 16.604], [6.471, 9.158, 16.605], [6.478, 10.639, 14.416], [0.0, -0.0, 18.803], [0.0, 1.527, 20.963], [2.16, 3.054, 20.963], [2.16, 4.582, 18.803], [0.0, -0.0, 23.123], [0.0, 1.527, 25.283], [2.16, 3.054, 25.283], [2.16, 4.582, 23.123], [0.0, -0.0, 27.443], [0.0, 1.527, 29.603], [2.16, 3.054, 29.603], [2.16, 4.582, 27.443], [0.0, -0.0, 31.763], [0.0, 1.527, 33.922], [2.16, 3.054, 33.922], [2.16, 4.582, 31.763], [0.0, 6.109, 18.803], [0.0, 7.636, 20.963], [2.16, 9.164, 20.963], [2.16, 10.691, 18.803], [0.0, 6.109, 23.123], [0.0, 7.636, 25.283], [2.16, 9.164, 25.283], [2.16, 10.691, 23.123], [0.0, 6.109, 27.443], [0.0, 7.636, 29.603], [2.16, 9.164, 29.603], [2.16, 10.691, 27.443], [0.0, 6.109, 31.763], [0.0, 7.636, 33.922], [2.16, 9.164, 33.922], [2.16, 10.691, 31.763], [4.32, -0.0, 18.803], [4.32, 1.527, 20.963], [6.48, 3.054, 20.963], [6.48, 4.582, 18.803], [4.32, -0.0, 23.123], [4.32, 1.527, 25.283], [6.48, 3.054, 25.283], [6.48, 4.582, 23.123], [4.32, -0.0, 27.443], [4.32, 1.527, 29.603], [6.48, 3.054, 29.603], [6.48, 4.582, 27.443], [4.32, -0.0, 31.763], [4.32, 1.527, 33.922], [6.48, 3.054, 33.922], [6.48, 4.582, 31.763], [4.32, 6.109, 18.803], [4.32, 7.636, 20.963], [6.48, 9.164, 20.963], [6.48, 10.691, 18.803], [4.32, 6.109, 23.123], [4.32, 7.636, 25.283], [6.48, 9.164, 25.283], [6.48, 10.691, 23.123], [4.32, 6.109, 27.443], [4.32, 7.636, 29.603], [6.48, 9.164, 29.603], [6.48, 10.691, 27.443], [4.32, 6.109, 31.763], [4.32, 7.636, 33.922], [6.48, 9.164, 33.922], [6.48, 10.691, 31.763]]}, "superlattice_after_relaxing": {"cell_A": [[8.639, 0.0, 0.0], [0.0, 12.218, 0.0], [0.0, 0.0, 35.002]], "symbols": ["Hg", "Te", "Hg", "Te", "Zn", "Te", "Zn", "Te", "Zn", "Te", "Hg", "Te", "Zn", "Te", "Zn", "Te", "Zn", "Te", "Hg", "Te", "Zn", "Te", "Zn", "Te", "Zn", "Te", "Zn", "Te", "Zn", "Te", "Zn", "Te", "Hg", "Te", "Hg", "Te", "Zn", "Te", "Zn", "Te", "Zn", "Te", "Hg", "Te", "Zn", "Te", "Zn", "Te", "Zn", "Te", "Hg", "Te", "Zn", "Te", "Zn", "Te", "Zn", "Te", "Zn", "Te", "Zn", "Te", "Zn", "Te", "Ga", "Sb", "Ga", "Sb", "Ga", "Sb", "Ga", "Sb", "Ga", "Sb", "Ga", "Sb", "Ga", "Sb", "Ga", "Sb", "Ga", "Sb", "Ga", "Sb", "Ga", "Sb", "Ga", "Sb", "Ga", "Sb", "Ga", "Sb", "Ga", "Sb", "Ga", "Sb", "Ga", "Sb", "Ga", "Sb", "Ga", "Sb", "Ga", "Sb", "Ga", "Sb", "Ga", "Sb", "Ga", "Sb", "Ga", "Sb", "Ga", "Sb", "Ga", "Sb", "Ga", "Sb", "Ga", "Sb", "Ga", "Sb", "Ga", "Sb", "Ga", "Sb", "Ga", "Sb"], "positions_A": [[8.579, 0.065, 0.921], [0.008, 1.286, 3.454], [2.183, 3.015, 3.351], [2.161, 4.623, 1.042], [8.614, 12.096, 5.643], [8.647, 1.541, 7.682], [2.207, 2.995, 7.756], [2.175, 4.594, 5.662], [8.622, 6.142, 1.05], [8.545, 7.43, 3.367], [2.17, 9.072, 3.362], [2.228, 10.612, 1.014], [8.624, 6.053, 5.62], [8.64, 7.575, 7.781], [2.17, 9.048, 7.762], [2.162, 10.643, 5.686], [4.35, 12.156, 1.047], [4.316, 1.213, 3.356], [6.462, 2.997, 3.344], [6.482, 4.584, 1.017], [4.347, 12.104, 5.626], [4.346, 1.439, 7.78], [6.471, 2.988, 7.758], [6.471, 4.56, 5.667], [4.34, 6.136, 1.043], [4.421, 7.415, 3.364], [6.474, 9.04, 3.388], [6.399, 10.501, 1.162], [4.339, 6.061, 5.614], [4.325, 7.557, 7.772], [6.474, 9.06, 7.766], [6.481, 10.549, 5.585], [8.604, -0.066, 9.968], [0.006, 1.35, 12.363], [2.204, 3.064, 12.217], [2.166, 4.575, 9.872], [8.612, 12.085, 14.506], [8.634, 1.491, 16.607], [2.162, 3.04, 16.67], [2.165, 4.605, 14.543], [8.626, 6.054, 9.942], [8.548, 7.433, 12.2], [2.181, 9.069, 12.238], [2.254, 10.563, 9.879], [8.618, 6.062, 14.456], [8.637, 7.624, 16.609], [2.157, 9.159, 16.718], [2.162, 10.642, 14.549], [4.349, 12.108, 9.933], [4.317, 1.235, 12.191], [6.44, 3.049, 12.23], [6.483, 4.542, 9.871], [4.347, 12.096, 14.444], [4.326, 1.489, 16.569], [6.478, 3.032, 16.718], [6.474, 4.562, 14.575], [4.34, 6.054, 9.944], [4.423, 7.397, 12.226], [6.47, 9.037, 12.213], [6.385, 10.463, 9.986], [4.339, 6.065, 14.499], [4.321, 7.635, 16.628], [6.482, 9.172, 16.662], [6.478, 10.543, 14.399], [-0.002, 0.023, 18.855], [-0.004, 1.632, 20.944], [2.158, 3.157, 20.949], [2.16, 4.606, 18.752], [-0.004, 0.085, 23.089], [-0.005, 1.622, 25.24], [2.158, 3.144, 25.262], [2.159, 4.674, 23.108], [-0.003, 0.088, 27.387], [-0.003, 1.609, 29.542], [2.157, 3.134, 29.574], [2.159, 4.672, 27.422], [0.0, 0.09, 31.7], [-0.004, 1.693, 33.786], [2.211, 3.111, 33.833], [2.171, 4.686, 31.717], [0.002, 6.118, 18.839], [-0.002, 7.735, 20.932], [2.157, 9.266, 20.954], [2.157, 10.738, 18.775], [-0.003, 6.2, 23.093], [-0.004, 7.725, 25.257], [2.156, 9.25, 25.266], [2.157, 10.779, 23.114], [-0.002, 6.2, 27.421], [-0.002, 7.725, 29.587], [2.15, 9.263, 29.578], [2.155, 10.783, 27.417], [0.002, 6.207, 31.758], [0.003, 7.674, 33.949], [2.177, 9.149, 33.811], [2.164, 10.788, 31.74], [4.318, 0.023, 18.83], [4.317, 1.627, 20.934], [6.475, 3.158, 20.96], [6.478, 4.616, 18.773], [4.319, 0.086, 23.09], [4.316, 1.614, 25.255], [6.472, 3.144, 25.263], [6.476, 4.676, 23.114], [4.319, 0.086, 27.418], [4.319, 1.611, 29.582], [6.478, 3.136, 29.567], [6.477, 4.673, 27.419], [4.318, 0.11, 31.762], [4.33, 1.547, 33.982], [6.432, 3.114, 33.794], [6.467, 4.699, 31.698], [4.316, 6.118, 18.847], [4.315, 7.735, 20.936], [6.475, 9.265, 20.927], [6.479, 10.738, 18.739], [4.318, 6.2, 23.092], [4.315, 7.725, 25.253], [6.474, 9.25, 25.264], [6.477, 10.774, 23.101], [4.318, 6.201, 27.414], [4.315, 7.748, 29.56], [6.483, 9.263, 29.6], [6.48, 10.779, 27.426], [4.317, 6.221, 31.706], [4.32, 7.639, 33.918], [6.466, 9.148, 33.856], [6.474, 10.79, 31.774]]}, "run_times": ["r²SCAN+rVV10 relaxation of a strained layer in VASP, 2 runs (4 to 32 atoms): 118 to 1,939 s each on 16 vCPUs (AMD EPYC).", "r²SCAN and HSE06 levels of a strained layer in VASP, 2 runs (4 to 32 atoms): 167 to 2,155 s each on 16 vCPUs (Intel Xeon).", "r²SCAN levels of a strained layer, without and with spin–orbit coupling, in VASP, 2 runs (4 to 32 atoms): 142 to 711 s each on 16 vCPUs (AMD EPYC).", "r²SCAN relaxation of the superlattice in VASP, 2 runs (128 atoms): 1,951 to 5,261 s each on 60 vCPUs (Intel Xeon)."]}